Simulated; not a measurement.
{"formula": "Pd12PtZn3", "space_group": "P4/mmm", "property": "orbital make-up of the electronic states", "method": {"name": "r²SCAN, with Löwdin's projections of the states", "program": "our DFT code", "known_error": "In our tests on 61 crystals, our DFT code and VASP agreed within 0.05 eV on a centre and 1 point on a share nine times in ten, but another choice of orbitals often changes a share by 10 to 60% of itself, and typically moves a centre by 0.1 eV, or by 0.3 for an early metal's d and 0.7 for a metal's p."}, "notes": ["Our DFT code projects the states on free atoms' orbitals, made orthogonal by Löwdin's method, and our own script averages over energy, so counts and shares are approximate.", "A shell's centre is the mean energy of the middle 80% of its filled states, over all its element's atoms, and its marks are the means around their 10% and 90% points. Its count includes its share of the bonds, so a formally empty shell has one too.", "In our tests against measurement (in arXiv:1505.05245 and arXiv:2007.11150), r²SCAN put the d states of Zn and Cd 1.6 to 3.2 eV too high.", "Energies are from the Fermi level, and states are counted down to −12 eV, or −17 for Zn 3d. A shell may have gaps between its marks, so its centre is a mean and needn't be a level. Weight in a distant band can pull a mark far out, and the centre too.", "Densities of states are of both spins, and are converged to about 5%, except beside narrow peaks and in dips. Those at the Fermi level are averaged over about 0.1 eV, so beside a steep edge they take in its tail.", "The rest of the states lies in shells that aren't named, such as most elements' outer s, or in no orbital, as between the atoms. Most metals' empty p shells aren't projected on, so their neighbours' counts and shares take in part of that weight.", "These states are calculated without spin–orbit coupling, which would split Pt 5d."], "structure": {"cell": {"a": 3.87, "c": 15.625}, "sites": [["Pd", "1a", 0, 0, 0], ["Pd", "1b", 0, 0, 0.5], ["Pd", "2g", 0, 0, 0.2518], ["Pd", "4i", 0, 0.5, 0.1287], ["Pd", "4i", 0, 0.5, 0.3758], ["Pt", "1c", 0.5, 0.5, 0], ["Zn", "1d", 0.5, 0.5, 0.5], ["Zn", "2h", 0.5, 0.5, 0.252]], "relaxed_in": "r²SCAN", "starting_structure": "a calculated one from the Alexandria database"}, "values": {"filled_shells": {"Pd 4d": {"electrons_per_atom": 9.4, "centre_eV": -2.61, "lower_mark_eV": -4.7, "upper_mark_eV": -0.7}, "Pt 5d": {"electrons_per_atom": 9.0, "centre_eV": -2.75, "lower_mark_eV": -4.9, "upper_mark_eV": -0.3}, "Zn 3d": {"electrons_per_atom": 10.0, "centre_eV": -6.95, "lower_mark_eV": -7.1, "upper_mark_eV": -6.3}}, "states_at_the_fermi_level_per_eV_per_atom": 1.24, "mean_states_per_eV_per_atom_in_ranges_from_the_fermi_level": {"−1.5 to 0 eV": 1.53, "−0.3 to 0 eV": 1.52, "0 to 0.3 eV": 0.79, "0 to 1.5 eV": 0.37}, "shares_at_the_fermi_level_percent": {"Pd 4d": 79, "Pt 5d": 9, "the rest": 12}, "states_at_the_fermi_level_per_eV_per_atom_of_its_element": {"Pd 4d": 1.31, "Pt 5d": 1.74, "Zn 3d": 0.015}}, "ground_state": {"method": "r²SCAN", "program": "our DFT code", "energy_above_hull_meV_per_atom": 31, "magnetic_order": "none"}, "notes_on_the_results": {"notes": ["Within 1.5 eV of the Fermi level the density of states, per eV and atom and averaged over about 0.1 eV, is highest (2.43) at −1.40 eV. Within 1.5 eV of the Fermi level it is lowest (0.18) at the upper end of that range."]}, "run_times": {"this_property": ["Our DFT code, r²SCAN single point with density of states (16 atoms, 243 k-points, 1,445-point k-mesh for the density of states): 43 s on 16 vCPUs (Intel Xeon)."]}}